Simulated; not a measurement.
{"material": "amorphous SiO₂/largely crystalline HfO₂ with an oxide layer of 75% Ti and 25% Ge", "family": "dipole layers between amorphous silica and largely crystalline hafnia", "design": {"dopant": "Ti", "codopant": "Ge", "share": 25}, "added_cations_1e14_per_cm2": {"Ge": 1.81, "Ti": 5.44}, "method": "Learned potentials made this structure. NEP89 quenched the two films, and PET-MAD relaxed them, and then, with every mass set to 25 u, melted the middle of the stack at 5000 K, held it at 3200 K for 4.5 ps, cooled it to 1400 K in 9 ps and then to 100 K, and relaxed it. r²SCAN at 500 eV (PAW, Γ point, dipole correction) then relaxed it for up to 12 steps, towards 0.12 eV/Å. Atoms tagged 0 stayed where the potentials put them, and those tagged 2 moved as one body. The undoped stacks' and crystalline oxides' values were calculated beforehand in the DFT code, with the same PAW files. A threshold shift is the vacuum step of a blank, which is the same stack with a layer of HfO₂, less this stack's.", "check_against_measurements": "This method missed its check: for six elements, differences between mean shifts were 0.32 V off, where 0.25 was allowed and predicting no change gives 0.44. That supports a large change's direction, and not its size. The other quantities are unchecked. No measured shift was compared for Ge. Measured with Ti alone, in other stacks: about +0.25 V for 1 nm of its oxide (Maeng et al., Applied Physics Letters 96, 082905, 2010).", "limits": "There is no silicon channel, gate metal or fixed charge, and the layer was put at the interface by hand. The potentials have no explicit long-range electrostatics. PET-MAD's energies favour large dipoles more than r²SCAN's do, so it probably exaggerates differences between layers. The slab's free faces can set its gap. The melt's height is fixed by an assumed volume for each oxide, which the added thickness mostly repeats.", "note": "This is one small glass. Its step scatters from glass to glass by 0.6 to 1.2 V, depending on the layer, so only the mean of many is a prediction. A state's shares are as the DFT code divides it among the atoms, and another division would give other shares.", "zero_of_the_shifts": "The blank only adds HfO₂ to HfO₂, which should shift nothing, yet its vacuum step lies 0.26 ± 0.05 V from that of the stack with no layer, for an unknown cause. So the zero of these shifts is unsure by about that much, and those from the blank were mostly more negative than the measured ones. This layer's mean shift is negative from the blank and positive from the stack with no layer, so the calculation doesn't show which way it moves a threshold.", "threshold_shift_of_all_cells_V": {"mean": -0.078, "standard_error": 0.054, "cells": 124, "mean_from_the_stack_with_no_layer": 0.187}, "r2SCAN": {"vacuum_step_hafnia_less_silica_eV": 0.019, "slab_gap_eV": 3.379, "highest_filled_state_shares": {"O": 0.95, "Si": 0.0, "Hf": 0.05, "Ti": 0.0, "Ge": 0.0}, "lowest_empty_state_shares": {"O": 0.19, "Si": 0.0, "Hf": 0.01, "Ti": 0.79, "Ge": 0.0}, "threshold_shift_V": -0.793, "largest_force_left_eV_per_angstrom": 0.109, "dopants": {"Ge": {"effective_coordination_number": 3.98, "oxygen_bond_angstrom": 1.758, "share_of_its_oxygens_on_Si": 0.43, "share_of_its_oxygens_on_Hf": 0.29}, "Ti": {"effective_coordination_number": 4.35, "oxygen_bond_angstrom": 1.869, "share_of_its_oxygens_on_Si": 0.38, "share_of_its_oxygens_on_Hf": 0.43}}, "Si_O_Si_bridges": 42, "oxygens_on_one_Si": 11, "O_O_bonds": 0}, "structure_from_the_learned_potentials": {"cell_angstrom": [10.5, 10.5, 29.0], "elements": "O O O O O O Si O O O O Si O Si O O O O O O Si Si O O O Si O O Si Si O O Si O O O Si Si O O O Si O Si O Si O O O O O Si Si Si O O Si Si O Si O Si O Si O O O Si O O O Si O O O Hf O O O Hf Hf Hf O O O Hf Hf O O O O O O O O O O O Hf O O Hf O Hf O Hf O O Hf Hf O O Hf O O Hf Hf Hf O O O O O Hf Hf Hf O O O O O O Hf O O O Hf Hf O O Hf Hf O O O O O O O O O Ti Ti O O O Ti O O Ge O O O Ge Ti O Ti Ti", "tags": "100011010110110101000100011010111101001101001011100110001101101100100010121122221211212212122221111112212112212121122112222121111212211211122212111111111111111111111111", "positions_angstrom": [[3.449, 10.009, 12.983], [0.661, 9.747, 8.212], [6.392, 0.08, 5.947], [7.056, 6.276, 7.837], [9.188, 1.511, 11.841], [6.518, 4.336, 9.577], [3.548, 4.322, 8.459], [5.752, 1.205, 18.321], [1.014, 5.761, 5.589], [1.235, 8.858, 10.309], [6.967, 10.43, 16.57], [2.032, 4.522, 5.888], [6.003, 6.489, 10.652], [7.3, 9.541, 9.871], [0.21, 8.219, 6.094], [8.674, 2.379, 9.556], [8.786, 9.761, 6.937], [3.922, 5.286, 9.685], [6.623, 9.384, 8.362], [3.448, 2.837, 9.106], [7.683, 5.137, 8.768], [4.407, 0.611, 13.794], [4.848, 4.446, 7.49], [6.923, 8.059, 6.012], [3.56, 4.6, 5.236], [10.359, 6.106, 9.592], [5.004, 4.309, 11.843], [0.083, 6.417, 8.001], [1.55, 10.245, 9.505], [8.781, 2.547, 7.962], [7.14, 0.58, 10.291], [10.169, 9.654, 12.211], [10.212, 1.551, 14.815], [3.587, 1.072, 15.135], [0.452, 0.403, 5.834], [0.647, 1.268, 13.441], [10.4, 6.648, 6.391], [6.131, 1.59, 6.515], [1.175, 5.532, 10.369], [4.75, 7.533, 12.641], [1.228, 3.154, 5.439], [1.095, 6.256, 11.91], [7.602, 1.926, 7.074], [0.953, 1.858, 6.4], [8.908, 9.041, 9.926], [5.069, 4.354, 5.883], [8.841, 5.646, 9.802], [6.561, 8.835, 11.107], [4.606, 1.922, 12.84], [2.431, 1.623, 7.01], [10.278, 2.245, 7.454], [0.076, 0.749, 12.037], [7.941, 1.836, 10.898], [3.51, 1.493, 8.202], [5.62, 2.829, 5.563], [5.017, 1.381, 7.668], [6.166, 7.485, 11.898], [5.68, 3.132, 12.75], [8.871, 6.285, 5.904], [5.339, 5.055, 10.467], [0.949, 0.833, 10.607], [7.275, 6.494, 6.246], [6.013, 3.737, 14.224], [10.196, 8.759, 10.893], [2.263, 4.556, 7.5], [8.531, 4.134, 7.83], [6.976, 2.701, 11.848], [10.399, 9.663, 6.767], [6.222, 5.468, 5.491], [3.064, 0.186, 9.011], [10.225, 7.129, 11.154], [7.186, 9.444, 6.826], [0.714, 1.236, 16.087], [4.036, 10.253, 23.751], [0.448, 9.233, 19.74], [9.23, 8.13, 19.613], [9.272, 2.606, 21.75], [7.532, 7.812, 23.706], [7.538, 10.255, 23.754], [5.783, 3.854, 23.334], [5.854, 2.803, 19.583], [7.534, 1.195, 22.229], [7.53, 3.977, 19.826], [7.593, 1.483, 20.117], [4.033, 2.56, 23.701], [0.57, 5.42, 18.43], [4.038, 6.44, 22.228], [9.285, 0.076, 21.94], [9.182, 9.484, 18.034], [4.032, 5.003, 23.759], [2.261, 6.788, 18.218], [2.278, 2.6, 21.749], [0.538, 5.0, 23.764], [9.28, 7.854, 21.748], [5.787, 0.077, 21.937], [4.097, 9.24, 19.961], [1.809, 3.643, 15.122], [0.437, 6.724, 20.06], [2.266, 2.796, 19.609], [7.661, 6.687, 20.044], [4.854, 8.706, 17.597], [5.787, 9.105, 23.326], [5.781, 2.603, 21.746], [3.836, 5.508, 18.336], [7.533, 5.004, 23.763], [9.382, 2.845, 19.622], [9.379, 4.285, 18.108], [0.528, 2.558, 23.704], [9.282, 3.854, 23.338], [5.694, 7.914, 19.633], [5.786, 5.324, 21.944], [3.93, 1.434, 20.114], [7.535, 6.443, 22.234], [8.585, 8.373, 15.318], [2.289, 9.652, 18.177], [2.288, 9.102, 23.326], [0.539, 6.437, 22.231], [7.667, 0.309, 18.405], [4.48, 5.983, 16.298], [2.294, 7.849, 21.742], [7.527, 2.561, 23.706], [4.042, 7.81, 23.699], [9.286, 5.327, 21.951], [0.439, 10.49, 17.871], [4.035, 1.191, 22.226], [2.214, 8.198, 19.656], [3.948, 6.68, 20.098], [0.555, 8.836, 16.451], [0.646, 1.467, 19.931], [0.543, 7.808, 23.698], [9.308, 6.87, 17.918], [2.286, 5.322, 21.941], [9.286, 9.106, 23.331], [0.58, 3.999, 19.96], [0.61, 5.797, 16.319], [0.536, 10.249, 23.757], [7.619, 5.362, 18.304], [4.014, 0.126, 18.499], [4.169, 3.948, 19.614], [2.283, 0.074, 21.938], [0.534, 1.19, 22.231], [2.284, 3.853, 23.334], [8.878, 0.612, 14.743], [5.787, 7.852, 21.742], [3.346, 8.14, 15.071], [0.751, 5.16, 12.98], [5.901, 0.025, 14.045], [2.062, 7.406, 12.499], [9.789, 3.146, 14.81], [7.298, 6.96, 12.908], [2.624, 1.635, 17.88], [0.314, 4.665, 14.784], [7.414, 9.952, 15.013], [6.295, 3.846, 17.654], [6.202, 8.055, 15.155], [7.2, 5.625, 16.075], [5.64, 4.37, 15.949], [7.285, 9.197, 19.606], [2.187, 4.224, 18.061], [4.766, 7.764, 16.088], [9.3, 1.486, 18.117], [4.169, 3.414, 16.356], [9.452, 6.207, 14.642], [3.37, 8.296, 13.334], [7.714, 6.806, 14.706], [5.789, 6.336, 18.417], [2.67, 2.364, 16.073], [10.055, 7.457, 16.207]]}, "structure_after_r2SCAN": {"cell_angstrom": [10.5, 10.5, 29.0], "elements": "O O O O O O Si O O O O Si O Si O O O O O O Si Si O O O Si O O Si Si O O Si O O O Si Si O O O Si O Si O Si O O O O O Si Si Si O O Si Si O Si O Si O Si O O O Si O O O Si O O O Hf O O O Hf Hf Hf O O O Hf Hf O O O O O O O O O O O Hf O O Hf O Hf O Hf O O Hf Hf O O Hf O O Hf Hf Hf O O O O O Hf Hf Hf O O O O O O Hf O O O Hf Hf O O Hf Hf O O O O O O O O O Ti Ti O O O Ti O O Ge O O O Ge Ti O Ti Ti", "tags": "100011010110110101000100011010111101001101001011100110001101101100100010121122221211212212122221111112212112212121122112222121111212211211122212111111111111111111111111", "positions_angstrom": [[3.627, 9.875, 12.71], [0.661, 9.747, 8.212], [6.392, 0.08, 5.947], [7.056, 6.276, 7.837], [9.238, 1.429, 11.833], [6.517, 4.268, 9.502], [3.548, 4.322, 8.459], [5.894, 1.033, 18.037], [1.014, 5.761, 5.589], [1.29, 8.798, 10.259], [7.03, 10.192, 16.307], [2.032, 4.522, 5.888], [6.08, 6.461, 10.46], [7.358, 9.486, 9.847], [0.21, 8.219, 6.094], [8.759, 2.353, 9.542], [8.786, 9.761, 6.937], [3.928, 5.294, 9.671], [6.623, 9.384, 8.362], [3.448, 2.837, 9.106], [7.683, 5.137, 8.768], [4.57, 0.481, 13.531], [4.848, 4.446, 7.49], [6.923, 8.059, 6.012], [3.56, 4.6, 5.236], [10.367, 6.047, 9.571], [5.072, 4.288, 11.773], [0.083, 6.417, 8.001], [1.573, 10.204, 9.491], [8.781, 2.547, 7.962], [7.244, 0.526, 10.241], [10.202, 9.562, 12.16], [10.336, 1.446, 14.735], [3.766, 0.921, 14.881], [0.452, 0.403, 5.834], [0.766, 1.17, 13.359], [10.4, 6.648, 6.391], [6.131, 1.59, 6.515], [1.213, 5.431, 10.244], [4.852, 7.323, 12.508], [1.228, 3.154, 5.439], [1.221, 6.132, 11.787], [7.602, 1.926, 7.074], [0.953, 1.858, 6.4], [8.952, 8.939, 9.876], [5.069, 4.354, 5.883], [8.843, 5.627, 9.798], [6.612, 8.79, 11.077], [4.704, 1.815, 12.592], [2.431, 1.623, 7.01], [10.278, 2.245, 7.454], [0.121, 0.656, 12.001], [8.032, 1.777, 10.86], [3.51, 1.493, 8.202], [5.62, 2.829, 5.563], [5.017, 1.381, 7.668], [6.27, 7.378, 11.77], [5.747, 3.051, 12.591], [8.871, 6.285, 5.904], [5.372, 5.031, 10.393], [0.966, 0.777, 10.574], [7.275, 6.494, 6.246], [6.153, 3.564, 14.06], [10.253, 8.674, 10.84], [2.263, 4.556, 7.5], [8.531, 4.134, 7.83], [7.061, 2.695, 11.714], [10.399, 9.663, 6.767], [6.222, 5.468, 5.491], [3.064, 0.186, 9.011], [10.318, 7.042, 11.091], [7.186, 9.444, 6.826], [0.882, 1.12, 15.954], [4.171, 10.054, 23.455], [0.583, 9.042, 19.488], [9.36, 7.955, 19.336], [9.408, 2.408, 21.453], [7.668, 7.614, 23.409], [7.673, 10.057, 23.458], [5.919, 3.655, 23.037], [5.99, 2.615, 19.307], [7.67, 0.997, 21.932], [7.664, 3.8, 19.557], [7.729, 1.292, 19.825], [4.169, 2.361, 23.404], [0.702, 5.24, 18.178], [4.174, 6.242, 21.932], [9.42, -0.122, 21.644], [9.334, 9.325, 17.766], [4.168, 4.805, 23.463], [2.396, 6.622, 17.928], [2.414, 2.401, 21.452], [0.674, 4.801, 23.467], [9.416, 7.655, 21.452], [5.922, -0.122, 21.64], [4.244, 9.056, 19.691], [1.935, 3.467, 14.888], [0.572, 6.538, 19.78], [2.426, 2.623, 19.322], [7.805, 6.503, 19.754], [5.009, 8.529, 17.345], [5.923, 8.906, 23.03], [5.916, 2.405, 21.449], [3.957, 5.33, 18.04], [7.669, 4.806, 23.467], [9.494, 2.675, 19.327], [9.513, 4.118, 17.834], [0.664, 2.359, 23.408], [9.418, 3.656, 23.042], [5.826, 7.727, 19.35], [5.922, 5.126, 21.648], [4.078, 1.247, 19.832], [7.67, 6.245, 21.937], [8.736, 8.23, 15.043], [2.424, 9.508, 17.935], [2.424, 8.903, 23.03], [0.674, 6.239, 21.935], [7.79, 0.124, 18.115], [4.609, 5.855, 16.02], [2.43, 7.65, 21.445], [7.663, 2.363, 23.41], [4.178, 7.612, 23.403], [9.422, 5.129, 21.655], [0.569, 10.366, 17.723], [4.17, 0.992, 21.93], [2.366, 8.02, 19.374], [4.074, 6.494, 19.797], [0.719, 8.681, 16.184], [0.798, 1.247, 19.542], [0.679, 7.61, 23.402], [9.444, 6.705, 17.652], [2.422, 5.123, 21.645], [9.421, 8.908, 23.035], [0.709, 3.79, 19.685], [0.745, 5.639, 16.081], [0.672, 10.05, 23.461], [7.768, 5.199, 18.047], [4.168, -0.058, 18.222], [4.312, 3.763, 19.308], [2.418, -0.125, 21.641], [0.669, 0.991, 21.934], [2.42, 3.655, 23.038], [9.033, 0.475, 14.639], [5.923, 7.654, 21.445], [3.496, 8.09, 14.876], [0.914, 4.997, 12.814], [6.072, -0.086, 13.755], [2.175, 7.298, 12.338], [9.875, 3.023, 14.724], [7.451, 6.782, 12.664], [2.858, 1.493, 17.611], [0.45, 4.51, 14.607], [7.561, 9.804, 14.762], [6.463, 3.654, 17.386], [6.343, 7.904, 14.876], [7.336, 5.497, 15.845], [5.789, 4.231, 15.747], [7.416, 9.005, 19.305], [2.309, 4.051, 17.795], [4.922, 7.617, 15.832], [9.381, 1.334, 17.812], [4.28, 3.324, 16.137], [9.598, 6.063, 14.382], [3.502, 8.185, 13.142], [7.868, 6.647, 14.471], [5.92, 6.135, 18.148], [2.835, 2.207, 15.832], [10.203, 7.341, 15.956]]}, "run_times": ["melt and quench of 2 cells with the learned potential PET-MAD, 64 runs (168 atoms): 2,078 to 5,121 s each on 4 vCPUs (AMD EPYC, Intel Xeon).", "r²SCAN relaxation, 128 runs (168 atoms): 101 to 669 s each on 16 vCPUs (AMD EPYC, Intel Xeon).", "HSE06 single point, 4 runs (168 atoms): 376 to 597 s each on 16 vCPUs (AMD EPYC)."]}